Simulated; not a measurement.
{"formula": "ScZr2", "space_group": "Cmcm", "property": "surface energy and work function", "of": {"face": "(0 0 1)", "termination": "ScZr2, with ScZr2 at 2.56 Å beneath it as cut"}, "method": {"name": "r²SCAN on a slab", "program": "dft", "known_error": "In our r²SCAN tests, work functions were 0.2 eV too low on average and up to 0.7 (37 faces of 16 crystals), and five elements' mean surface energies within 21% of measurement; compounds' are untested."}, "notes": ["The surface stress is rough: in our test on one face of a metal, it went from 0.8 to 1.9 N/m with the mesh and the thickness.", "The cut breaks 14.4 Sc–Zr (3.19 Å), 14.4 Zr–Zr (3.17 Å) and 3.6 Sc–Sc (3.20 Å) bonds per nm², for the two new faces together.", "The slab is bare and stoichiometric. A learned potential (PET-OMat) chose its cut and starting positions, from which r²SCAN relaxed it. A reconstruction may have been missed, and no other thickness was tried."], "structure": {"cell": {"a": 9.845, "b": 5.637, "c": 5.123}, "sites": [["Sc", "4c", 0, 0.1702, 0.25], ["Zr", "8g", 0.1685, 0.6657, 0.25]], "relaxed_in": "r²SCAN", "starting_structure": "a calculated one from the Open Quantum Materials Database", "slab": {"atoms": 18, "thickness_A": 15.4, "surface_cell": {"a": 5.64, "b": 5.67, "gamma": 60.2}}}, "values": {"surface_energy_J_per_m2": 1.63, "work_function_eV": 4.07, "tensile_surface_stress_averaged_over_directions_N_per_m": 1.3, "outer_atoms_move_out_from_slab_middle_A": {"Sc": 0.01, "Zr": -0.12}}, "ground_state": {"method": "r²SCAN", "program": "dft", "energy_above_hull_meV_per_atom": 8, "magnetic_order": "none"}, "run_times": {"this_property": ["The learned potential PET-OMat, first guess at the structure, which DFT may not use (6 atoms): 9 s on 4 vCPUs (Intel Xeon).", "The learned potential PET-OMat, screening and relaxations of candidate slabs, 3 runs (at most 112 atoms): from 21 s (1 face) to 1.7 min (12 faces) on 16 vCPUs, summing to 2.4 min.", "r²SCAN relaxation in a fixed cell, 3 runs (18 atoms, cell with vacuum): from 31 s (49 k-points, 6 steps) to 59 s (56 k-points, 5 steps) on 16 vCPUs (Intel Xeon), summing to 2.0 min.", "r²SCAN single point, 5 runs: from 21 s (18 atoms, 100 k-points, cell with vacuum) to 67 s (18 atoms, 110 k-points, cell with vacuum) on 16 vCPUs (Intel Xeon), summing to 3.1 min.", "r²SCAN single point (6 atoms, 1,300 k-points): 20 s on 4 vCPUs (AMD EPYC).", "Together these used 2.0 vCPU-hours.", "These runs were for 3 cuts of its faces together."]}}